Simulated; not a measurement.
{"formula": "CaAgAs", "space_group": "P6_3/mmc", "property": "refractive index and optical absorption", "method": {"name": "r²SCAN by independent particles, moved to HSE06's gap, without excitons, local fields, phonons or spin–orbit coupling", "program": "dft"}, "notes": ["Optical spectrum by independent particles, in the DFT code with r²SCAN, without excitons, local fields, phonons or spin–orbit coupling. Every transition is moved up by 0.23 eV, which makes the least direct gap 0.31 eV, as in HSE06. That is also its band gap."], "caution": "Some of these results are doubtful; see the notes after them.", "values": {"refractive_index_at_589_nm": null, "onset_of_direct_absorption_at_1_per_μm_eV": null}, "structure": {"cell": {"a": 4.459, "c": 7.785}, "sites": [["Ca", "2a", 0, 0, 0], ["Ag", "2c", "1/3", "2/3", 0.25], ["As", "2d", "1/3", "2/3", 0.75]], "relaxed_in": "r²SCAN", "starting_structure": "a calculated one from the Open Quantum Materials Database"}, "ground_state": {"method": "r²SCAN", "program": "dft", "energy_above_hull_meV_per_atom": 42, "magnetic_order": "none"}, "notes_on_the_results": {"notes": ["The unshifted direct gap is under 0.15 eV. The dipoles grow as one over that gap, and a shift doesn't shrink them, so the absorption near the edge can be far too high. So none of the figures in these notes is given as a value.", "The transition across r²SCAN's least direct gap, at Γ, is allowed: its Kane energy 2|p|²/m is 7.31 eV, as a mean over polarisations (11 across c and 0.00 along c). That is summed over the 2 transitions within about 0.03 eV of the lowest.", "Averaged over polarisations, absorption reaches 1 per μm (10⁴ cm⁻¹) at 0.32 eV, which is 0.01 eV above the band gap of 0.31 eV, and 10 per μm at 1.79 eV. At 589 nm (2.10 eV) it is 14 per μm.", "Some polarisation reaches 1 per μm at 0.31 eV, and at 2.17 eV all of them do, a spread of 1.86 eV. By axis, it is first reached at 0.31 eV across c and 2.17 eV along c.", "Up to 7 eV, the mean ε₂, smoothed by 0.1 eV, has peaks of 3.6 at 0.5 eV and 23 at 3.1 eV.", "With the ions held, the mean permittivity is 15.17 in the static limit, for a long-wave index of 3.89 and a birefringence of 1.002. At 589 nm the mean refractive index is 4.05 (4.04 across c and 4.13 along c), with a birefringence of 0.094. That photon's energy lies above the direct gap, so the index there is the real part of a complex one, and can change fast with the wavelength. The mean index rises by 1.3263 from 656 to 486 nm, for an Abbe number of 2.3, which doesn't count, since the crystal absorbs at or near those wavelengths.", "Sunlight (AM1.5G) offers 68.9 mA/cm² above the band gap of 0.31 eV, of which a film 500 nm thick on a mirror, with no reflection at its front, absorbs 67.5. With only the radiative loss of a perfect absorber with that gap, the film's efficiency would be 5.3%.", "The shift exceeds the gap that it corrects, so the strength of the absorption near the edge is uncertain.", "The remaining notes are on the crystal's structure and ground state.", "The crystal lies 42 meV per atom above another structure of this formula, a measured one (COD 7209305) in space group P-62m.", "In r²SCAN, a gap as narrow as this crystal's is often half the real one, or less."], "on_the_method": {"known_error": "Our tests don't cover a spectrum that fails its checks."}}, "run_times": {"this_property": ["HSE06 single point (6 atoms, 144 k-points): 14 s on 16 vCPUs (Intel Xeon).", "HSE06 single point with band energies, 2 runs (6 atoms, 144 k-points, bands at 3 k-points): 31 to 32 s each on 16 vCPUs (Intel Xeon).", "r²SCAN single point with independent-particle optics (6 atoms, 600 k-points, 80 bands, k·p interpolation between the k-points): 63 s on 4 vCPUs (Intel Xeon).", "r²SCAN single point with independent-particle optics (6 atoms, 600 k-points, 1 k-point for the optics, 19 empty bands): 18 s on 4 vCPUs (Intel Xeon).", "Together these used 26 vCPU-minutes."]}}